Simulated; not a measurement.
{"conductor": "MoSi2 (C11b)", "space_group": "I4/mmm (139)", "shape": "a free-standing (001) film with both faces ending in Si that, as cut, lies 1.29 Å above the next layer, of Mo", "atoms_in_the_bare_cut's_repeat": "Mo3Si6", "nominal_thickness_nm_at_r²SCAN's_lattice": 1.17, "series": ["The (001) films of MoSi2 (C11b) with both faces ending in Si that, as cut, lies 1.29 Å above the next layer, of Mo", "Conductors' bare films of about 1.15 nm in thickness"], "about": "The ballistic conductance counts the channels that are open along the current, with the atoms at rest. It's the most that this perfect periodic structure could pass, with ideal contacts, and isn't a resistivity: a real line conducts far less once it's longer than a mean free path, and roughness can scatter its surface's states most.", "method": "Plane-wave PAW DFT in VASP, in r²SCAN, PBEsol, RPBE and PBEsol+SOC, at 450 eV, with the datasets Si and Mo_pv, about 15 Å of vacuum and no dipole correction. The structure is r²SCAN's, and in PBEsol and RPBE it's scaled evenly to that method's own bulk volume, without being relaxed again. PBEsol+SOC adds spin–orbit coupling to PBEsol's converged potential, without further self-consistency. The self-consistent run, which gives the work function, has a Gaussian smearing of 0.06 eV, and k-points that span 60 Å or more. In its fixed potential we took the bands and their slopes at 459 k-points in r²SCAN, on a mesh that is 3 times as fine near the Fermi level. Our own script then continued each level linearly across its cell of that mesh, found the chemical potential at 300 K, and averaged the number of open channels over the electrons' energies. The bulk's values are calculated likewise, along the same direction. The nominal thickness is that of a layer that holds the conductor's atoms at the bulk's mean volume for an atom. The excess energy is at 0 K, over as much of the bulk crystal as its atoms make. 1 fΩ m² is 10⁻¹⁵ Ω m², and one quantum is 77.5 µS.", "structure_found_by": "It's a flat cut through the crystal. It keeps r²SCAN's bulk lattice along its plane, in the shortest repeat. PBEsol relaxed all its atoms, both as cut and from a shaken start with no symmetry. The shaken one ended no lower, to within 5 meV, so r²SCAN then relaxed the other. Longer repeats and other packings weren't searched, so it needn't be the lowest form, and a real film might reconstruct or break up. r²SCAN's relaxation has 0.1 eV of smearing, and k-points that span 40 Å or more. With those it also tried a start with parallel moments and one with mixed signs. No moment of 0.1 μB stayed that lowers the cell by 3 meV, so the final runs start with no spin.", "tests": "Our sums gave free electrons' exact conductance within 1% in one, two and three dimensions, but they can miscount at a node or a small gap, usually upwards, unless the mesh there is very fine. Several metals' bulk conductances are within about 1% of those that a second code, our DFT code, gave by another method, and CoSi's and CuAl2's within 3%. A finer mesh moved most tested bulks' by at most about 1%. In seven films, of Cu, Ru, Mo, NiAl, MoP, CoSi and NbAs, a cutoff of 600 eV, 5 Å more vacuum, denser k-points or a finer mesh for the bands moved r²SCAN's conductance by at most 1.1%, its excess energy by 0.4% and its work function by 0.03 eV (0.7%). ", "lab_check": "The conductance hasn't been checked against measurements. The work functions missed our check, on 24 clean faces of ten elements, in films of 1.5 nm or more, against Derry, Kern and Worth's recommended values (as arXiv:1902.07811 quotes them). On average r²SCAN's were 0.28 eV (5.9%) off, PBEsol's 0.20 eV (4.2%) and RPBE's 0.41 eV (8.7%), mostly too low, where our mark was 5%. Their changes between faces were 38 to 43% off, against a mark of 35%, though about 89% had the right sign.", "results": {"r²SCAN": {"ballistic_conductance_along": {"[010]": {"in_quanta_of_2e2_over_h_per_nm_of_width": 3.39, "per_area_of_the_cross_section_per_fOhm_m2": 0.224, "the_bulk's_per_fOhm_m2": 0.108, "over_the_bulk's": 2.07, "quanta_with_the_chemical_potential_shifted_by_eV": {"-0.2": 6.17, "-0.1": 3.45, "+0.1": 4.29, "+0.2": 4.77}, "conductivity_over_the_bulk's_if_all_states_had_one_lifetime": 1.86}, "[110]": {"in_quanta_of_2e2_over_h_per_nm_of_width": 3.45, "per_area_of_the_cross_section_per_fOhm_m2": 0.228, "the_bulk's_per_fOhm_m2": 0.113, "over_the_bulk's": 2.03, "quanta_with_the_chemical_potential_shifted_by_eV": {"-0.2": 6.19, "-0.1": 3.38, "+0.1": 4.61, "+0.2": 5.29}, "conductivity_over_the_bulk's_if_all_states_had_one_lifetime": 1.86}}, "density_of_states_at_the_chemical_potential_per_eV_and_atom_of_the_conductor": 0.16, "the_bulk's_density_of_states": 0.0679, "work_function_eV": 4.55, "excess_energy_eV_per_atom": 0.35, "excess_energy_per_nominal_surface_J_m2": 2.46}, "PBEsol": {"lengths_scaled_by": 0.9975, "ballistic_conductance_along": {"[010]": {"in_quanta_of_2e2_over_h_per_nm_of_width": 3.82, "per_area_of_the_cross_section_per_fOhm_m2": 0.253, "the_bulk's_per_fOhm_m2": 0.118, "over_the_bulk's": 2.15, "quanta_with_the_chemical_potential_shifted_by_eV": {"-0.2": 7.31, "-0.1": 3.75, "+0.1": 5.12, "+0.2": 6.78}, "conductivity_over_the_bulk's_if_all_states_had_one_lifetime": 1.87}, "[110]": {"in_quanta_of_2e2_over_h_per_nm_of_width": 3.92, "per_area_of_the_cross_section_per_fOhm_m2": 0.26, "the_bulk's_per_fOhm_m2": 0.122, "over_the_bulk's": 2.14, "quanta_with_the_chemical_potential_shifted_by_eV": {"-0.2": 7.45, "-0.1": 3.68, "+0.1": 5.69, "+0.2": 7.44}, "conductivity_over_the_bulk's_if_all_states_had_one_lifetime": 1.87}}, "density_of_states_at_the_chemical_potential_per_eV_and_atom_of_the_conductor": 0.194, "the_bulk's_density_of_states": 0.0801, "work_function_eV": 4.46, "excess_energy_eV_per_atom": 0.373, "excess_energy_per_nominal_surface_J_m2": 2.63}, "RPBE": {"lengths_scaled_by": 1.0085, "ballistic_conductance_along": {"[010]": {"in_quanta_of_2e2_over_h_per_nm_of_width": 3.63, "per_area_of_the_cross_section_per_fOhm_m2": 0.238, "the_bulk's_per_fOhm_m2": 0.112, "over_the_bulk's": 2.13, "quanta_with_the_chemical_potential_shifted_by_eV": {"-0.2": 7.17, "-0.1": 3.57, "+0.1": 4.82, "+0.2": 6.26}, "conductivity_over_the_bulk's_if_all_states_had_one_lifetime": 1.86}, "[110]": {"in_quanta_of_2e2_over_h_per_nm_of_width": 3.76, "per_area_of_the_cross_section_per_fOhm_m2": 0.246, "the_bulk's_per_fOhm_m2": 0.116, "over_the_bulk's": 2.12, "quanta_with_the_chemical_potential_shifted_by_eV": {"-0.2": 7.39, "-0.1": 3.51, "+0.1": 5.38, "+0.2": 6.93}, "conductivity_over_the_bulk's_if_all_states_had_one_lifetime": 1.86}}, "density_of_states_at_the_chemical_potential_per_eV_and_atom_of_the_conductor": 0.201, "the_bulk's_density_of_states": 0.0802, "work_function_eV": 4.38, "excess_energy_eV_per_atom": 0.314, "excess_energy_per_nominal_surface_J_m2": 2.17}, "PBEsol+SOC": {"lengths_scaled_by": 0.9975, "ballistic_conductance_along": {"[010]": {"in_quanta_of_2e2_over_h_per_nm_of_width": 3.7, "per_area_of_the_cross_section_per_fOhm_m2": 0.245, "the_bulk's_per_fOhm_m2": 0.117, "over_the_bulk's": 2.09, "quanta_with_the_chemical_potential_shifted_by_eV": {"-0.2": 6.61, "-0.1": 3.59, "+0.1": 5.0, "+0.2": 6.43}, "conductivity_over_the_bulk's_if_all_states_had_one_lifetime": 1.8}, "[110]": {"in_quanta_of_2e2_over_h_per_nm_of_width": 3.8, "per_area_of_the_cross_section_per_fOhm_m2": 0.252, "the_bulk's_per_fOhm_m2": 0.121, "over_the_bulk's": 2.08, "quanta_with_the_chemical_potential_shifted_by_eV": {"-0.2": 6.65, "-0.1": 3.48, "+0.1": 5.5, "+0.2": 7.06}, "conductivity_over_the_bulk's_if_all_states_had_one_lifetime": 1.8}}, "density_of_states_at_the_chemical_potential_per_eV_and_atom_of_the_conductor": 0.198, "the_bulk's_density_of_states": 0.08}}, "agreement_on_the_conductance_per_area": {"[010]": {"range_across_methods_as_percent_of_their_mean": 12, "it_is": "above the bulk's in every method"}, "[110]": {"range_across_methods_as_percent_of_their_mean": 13, "it_is": "above the bulk's in every method"}}, "inside_the_film": {"about": "In r²SCAN. The shares of the conductance along [010] weigh each state by its projections on the atoms' spheres, which favour d orbitals.", "layers": 9, "spacings_of_the_top_layers_in_the_bulk_and_here_A": [[1.288, 1.208], [1.288, 1.283], [1.334, 1.3]], "percent_of_the_conductance_by_layer_from_the_top": [["Si", 8.9], ["Mo", 30.3], ["Si", 0.6], ["Si", 1.2], ["Mo", 17.8], ["Si", 1.2], ["Si", 0.6], ["Mo", 30.3], ["Si", 8.9]]}, "structure_in_r²SCAN": {"repeat_A": [[3.2033, 0.0, 0.0], [0.0, 3.2033, 0.0]], "currents'_directions": {"[010]": [1.0, 0.0, 0.0], "[110]": [0.707, -0.707, 0.0]}, "atoms_A": [["Si", 0.0, 0.0, 7.61], ["Mo", 1.602, 1.602, 8.818], ["Si", 0.0, 0.0, 10.101], ["Si", 1.602, 1.602, 11.4], ["Mo", 0.0, 0.0, 12.7], ["Si", 1.602, 1.602, 14.0], ["Si", 0.0, 0.0, 15.299], ["Mo", 1.602, 1.602, 16.582], ["Si", 0.0, 0.0, 17.79]]}, "run_times": ["r²SCAN relaxation of a bulk crystal, in VASP, 2 runs (3 atoms): 66 to 120 s each on 16 vCPUs (AMD EPYC).", "r²SCAN bands of a bulk crystal, in VASP (3 atoms): 1,870 s on 32 vCPUs (AMD EPYC).", "PBEsol relaxation of a bulk crystal, in VASP, 2 runs (3 atoms): 22 to 82 s each on 16 vCPUs (AMD EPYC).", "PBEsol bands of a bulk crystal, in VASP (3 atoms): 636 s on 32 vCPUs (AMD EPYC).", "RPBE relaxation of a bulk crystal, in VASP, 2 runs (3 atoms): 21 to 88 s each on 16 vCPUs (AMD EPYC).", "RPBE bands of a bulk crystal, in VASP (3 atoms): 575 s on 32 vCPUs (AMD EPYC).", "PBEsol bands with spin–orbit coupling of a bulk crystal, in VASP (3 atoms): 6,465 s on 32 vCPUs (AMD EPYC).", "PBEsol relaxation of a film, in VASP, 2 runs (9 atoms): 54 to 208 s each on 16 vCPUs (AMD EPYC).", "r²SCAN relaxation of a film, in VASP (9 atoms): 109 s on 16 vCPUs (AMD EPYC).", "r²SCAN single point of a film, in VASP, 2 runs (9 atoms): 504 to 553 s each on 16 vCPUs (Intel Xeon).", "r²SCAN bands of a film, in VASP (9 atoms): 1,847 s on 16 vCPUs (AMD EPYC).", "r²SCAN single point of a bulk crystal, in VASP (3 atoms): 104 s on 16 vCPUs (Intel Xeon).", "PBEsol bands of a film, in VASP (9 atoms): 556 s on 16 vCPUs (AMD EPYC).", "PBEsol single point of a bulk crystal, in VASP (3 atoms): 59 s on 16 vCPUs (Intel Xeon).", "RPBE bands of a film, in VASP (9 atoms): 746 s on 16 vCPUs (AMD EPYC).", "RPBE single point of a bulk crystal, in VASP (3 atoms): 60 s on 16 vCPUs (Intel Xeon).", "PBEsol bands with spin–orbit coupling of a film, in VASP (9 atoms): 3,356 s on 16 vCPUs (AMD EPYC)."]}